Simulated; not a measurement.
{"formula": "Lu3AlO6", "space_group": "Cmc2_1", "property": "point defect", "of": {"defect": "Si on Al's site"}, "method": {"name": "r²SCAN supercell at one k-point, searched from several starting structures in PBEsol, relaxed in VASP, given its energies by single points in our DFT code, corrected for its size, and set against HSE06's band edges", "program": "VASP 6.6.1 for the supercells' structures, with our DFT code for their energies, our DFT code for the band edges and the permittivity, and pydefect 0.10.1 for the correction", "known_error": "Twenty donors' levels were 0.15 eV from measured ones on average, but the seven deeper than 0.1 eV were 0.4 off and the worst 1.4; formation energies were 0.5 eV off for Schottky and Frenkel pairs, nearly all in halides, and a like calculation of neutral oxygen vacancies was 0.8 eV off. All those tests but the oxygen vacancies' had VASP's energies for the supercells, and not our DFT code's. The cells weren't relaxed again in our DFT code, which would usually change the energies only slightly."}, "notes": ["Charges from +1 to −1 were calculated, in a supercell of 80 atoms whose images lie 10.1 Å apart. There, at one mean-value k-point, away from Γ, VASP relaxed eleven defect structures with PBEsol, and then, with r²SCAN, the best at each charge that the defect held. A relaxation stops, often at its first step in the second functional, once it is predicted to gain under 4 meV more in the first or 8 meV in the second, and that gain is counted. One that runs out of steps may have up to 50 meV left. The size correction (after Kumagai and Oba) uses a static permittivity of 12.8 to 13.6 by axis.", "The remaining notes are on the crystal's structure and ground state.", "The gap in r²SCAN is typically 20 to 30% too narrow, by our tests."], "caution": "Some of these results are doubtful; see the notes after them.", "values": {"host_band_gap_eV": 5.79, "stable_charges": [1], "further_charges_may_be_stable": true, "transition_levels": [], "formation_energy_with_fermi_level_at_valence_band_top_eV": {"+1": -3.89}, "formation_energy_with_fermi_level_in_mid_gap_eV": -0.99, "growth_for_these_energies": {"favours_the_defect": "most", "chemical_potentials_from_elements_at_0_K_eV": {"Si": 0.0, "Al": -1.19}, "in_equilibrium_with": ["the phases into which the crystal would decompose, in its place", "elemental Si", "solid Lu₂O₃ from the Materials Project", "solid Lu₃Al₅O₁₂ from the Materials Project", "solid Lu₂SiO₅ from the Materials Project"]}}, "structure": {"cell": {"a": 8.642, "b": 10.806, "c": 5.269}, "sites": [["Lu", "4a", 0, 0.1023, 0], ["Lu", "8b", 0.192, 0.3947, 0.0486], ["Al", "4a", 0, 0.3049, 0.5818], ["O", "4a", 0, 0.2852, 0.2499], ["O", "4a", 0, 0.4572, 0.7091], ["O", "8b", 0.1553, 0.2367, 0.7508], ["O", "8b", 0.1609, 0.0178, 0.2749]], "relaxed_in": "r²SCAN", "starting_structure": "a calculated one from the Materials Project"}, "ground_state": {"method": "r²SCAN", "program": "our DFT code", "energy_above_hull_meV_per_atom": 30, "magnetic_order": "none"}, "notes_on_the_results": {"notes": ["Aligned by the mean electrostatic potential, HSE06's valence-band top lies 0.89 eV below r²SCAN's, and its conduction-band bottom 0.22 eV above r²SCAN's, whose gap is 4.67 eV with the supercell's settings. Unless it is said below, a deep level stays put while those edges move, so its depth changes by that edge's shift.", "The formation energies and levels are from single points in our DFT code with r²SCAN, at the same k-point, on the structures that VASP relaxed: the perfect cell's and the defect's at charges of +1, 0 and −1. The elements' energies are our DFT code's too, as the chemical potentials are. The structures, the spins, the orbitals that decide which states count and the trapped electron's binding are VASP's. So are r²SCAN's own gap and band edges above.", "At a charge of +1, it has 4 O at 1.64 Å, where Al had 4 O at 1.77 Å. At a charge of −1, it has 3 O at 1.71 Å, where Al had 4 O at 1.77 Å (of which 1 O is now 3.03 Å away), and lies 0.9 Å off the site.", "These energies put the crystal 30 meV per atom above its competing phases of other formulas, which is within the functional's error, so it is taken as level with them, which narrows the chemical potentials' range or fixes them.", "These further numbers aren't settled. A state at a charge of 0 isn't counted, since a carrier might trap itself more deeply. If it is counted, then by r²SCAN's own states, at +1, 0 and −1, the metastable (+1/0) lies 0.25 eV below the conduction-band bottom. At a charge of 0 the search for a trapped electron found one that is bound by 0.73 eV, but only 17% of it lies on its leading atom. The distortion that traps the electron costs 2.15 eV, so that its light would peak at 2.91 eV.", "At a charge of −1, but for the move of the conduction-band bottom to HSE06's, electrons are bound hardly more deeply than in the perfect crystal, if at all, and may lie on the host. So that charge isn't counted. Whether a charge more negative than +1 is stable isn't known, since that turns on an energy that this method can't give.", "These numbers aren't settled, and are only for information. With the Fermi level at the valence-band top, the formation energy came out at 6.44 eV at a charge of −1. Counted from the valence-band top, the runs put the level (+1/−1) at 5.17 eV.", "O₂ is taken as no richer than at 1000 K and 1 bar, and all else is at 0 K. With the Fermi level less than 3.89 eV above the valence-band top its energy is below zero, so it would form until it had pushed the Fermi level back.", "Only the nearest neighbours are listed, so longer bonds may be left out. HSE06 often makes so wide a gap too narrow, by a few tenths of an eV or, in the widest, by over 2 eV, so levels may lie further from one edge or both than is given, and one just inside the true gap may be missed. The edges' error also passes into the formation energies of charged states, and of those with a shallow or localised carrier."]}, "run_times": {"this_property": ["Our DFT code, r²SCAN single point (20 atoms, 48 k-points): 12 s on 4 vCPUs (AMD EPYC).", "Our DFT code, HSE06 single point with band energies (20 atoms, 36 k-points, bands at 1 k-point): 77 s on 16 vCPUs (AMD EPYC).", "Our DFT code, r²SCAN single point with band energies (20 atoms, 90 k-points, bands at 4 k-points): 28 s on 4 vCPUs (AMD EPYC).", "Our DFT code, r²SCAN DFPT Γ-point phonons, permittivity and Born charges with their ground state (20 atoms, 48 k-points, further k-points of its own for the field's response): 64 s on 16 vCPUs (AMD EPYC).", "pydefect, finite-size charge corrections, 18 runs: 2 to 7 s each on 4 vCPUs (AMD EPYC), summing to 61 s.", "Our DFT code, r²SCAN single point, 4 runs (80 atoms, 1 k-point): from 33 s to 3.4 min (spin-polarised) on 4 vCPUs (Intel Xeon), summing to 7.2 min.", "Its runs, timed or not, include those on the perfect crystal, and any on an element, but not those behind its hull of competing phases."]}}